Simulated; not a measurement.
{"formula": "Ba4RhPd", "space_group": "P2_1/c", "property": "orbital make-up of the electronic states", "method": {"name": "r²SCAN, with Löwdin's projections of the states", "program": "our DFT code", "known_error": "In our tests on 61 crystals, our DFT code and VASP agreed within 0.05 eV on a centre and 1 point on a share nine times in ten, but another choice of orbitals often changes a share by 10 to 60% of itself, and typically moves a centre by 0.1 eV, or by 0.3 for an early metal's d and 0.7 for a metal's p."}, "notes": ["Our DFT code projects the states on free atoms' orbitals, made orthogonal by Löwdin's method, and our own script averages over energy, so counts and shares are approximate.", "A shell's centre is the mean energy of the middle 80% of its filled states, over all its element's atoms, and its marks are the means around their 10% and 90% points. Its count includes its share of the bonds, so a formally empty shell has one too.", "Energies are from the Fermi level, and states are counted down to −12 eV, or −17 for Ba 5p. A shell may have gaps between its marks, so its centre is a mean and needn't be a level. Weight in a distant band can pull a mark far out, and the centre too.", "Densities of states are of both spins, and are converged to about 5%, except beside narrow peaks and in dips. Those at the Fermi level are averaged over about 0.1 eV, so beside a steep edge they take in its tail.", "The rest of the states lies in shells that aren't named, such as most elements' outer s, or in no orbital, as between the atoms. Most metals' empty p shells aren't projected on, so their neighbours' counts and shares take in part of that weight.", "The empty d shell of Ba is projected on for the shares, and not for the counts.", "The d shell of Ba is wide enough to take in part of the neighbours' states, so its weight at the Fermi level can be too high.", "These states are calculated without spin–orbit coupling, which would split Ba 5p."], "caution": "The crystal's structure or ground state is in some doubt; see the notes after the results.", "values": {"filled_shells": {"Ba 5p": {"electrons_per_atom": 6.0, "centre_eV": -13.92, "lower_mark_eV": -14.2, "upper_mark_eV": -13.7}, "Rh 4d": {"electrons_per_atom": 9.1, "centre_eV": -1.54, "lower_mark_eV": -1.8, "upper_mark_eV": -1.2}, "Pd 4d": {"electrons_per_atom": 9.7, "centre_eV": -2.66, "lower_mark_eV": -2.8, "upper_mark_eV": -2.5}}, "states_at_the_fermi_level_per_eV_per_atom": 0.74, "mean_states_per_eV_per_atom_in_ranges_from_the_fermi_level": {"−1.5 to 0 eV": 0.97, "−0.3 to 0 eV": 0.83, "0 to 0.3 eV": 0.5, "0 to 1.5 eV": 0.88}, "shares_at_the_fermi_level_percent": {"Ba 5d": 64, "Rh 4d": 3, "Pd 4d": 1, "the rest": 33}, "states_at_the_fermi_level_per_eV_per_atom_of_its_element": {"Ba 5d": 0.71, "Rh 4d": 0.13, "Pd 4d": 0.039}}, "structure": {"cell": {"a": 8.762, "b": 7.459, "c": 8.785, "beta": 116.24}, "sites": [["Ba", "4e", 0.1446, 0.2117, 0.3395], ["Ba", "4e", 0.34, 0.6925, 0.6427], ["Rh", "2a", 0, 0, 0], ["Pd", "2d", 0.5, 0, 0.5]], "relaxed_in": "r²SCAN", "starting_structure": "a calculated one from the Alexandria database"}, "ground_state": {"method": "r²SCAN", "program": "our DFT code", "energy_above_hull_meV_per_atom": 22, "magnetic_order": "ferromagnetic", "kind_of_order_is_decided_in_this_method": false}, "notes_on_the_results": {"notes": ["Within 1.5 eV of the Fermi level the density of states, per eV and atom and averaged over about 0.1 eV, is highest (3.01) at the lower end of that range. Within 1.5 eV of the Fermi level it is lowest (0.32) at +0.30 eV.", "The remaining notes are on the crystal's structure and ground state.", "The magnetic order is undecided, since a rougher run with opposed spins, which are slight within the atomic spheres, ended near or below parallel spins and wasn't followed up. DFT often gives a metal weak moments that the real one lacks, so this one's may not be real."]}, "run_times": {"this_property": ["Our DFT code, r²SCAN single point with density of states, 2 runs (12 atoms, 5×5×5 k-mesh, 9×9×9 k-mesh for the density of states, spin-polarised): 3.3 to 3.4 min each on 16 vCPUs (AMD EPYC).", "Of these, the runs added for the analysis of the shells (methods run: r²SCAN) used 54 vCPU-minutes.", "Of these, the runs added for the analysis of the Fermi level (methods run: r²SCAN) used 53 vCPU-minutes.", "A calculation may also rest on runs that weren't added for it."]}}